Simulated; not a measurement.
{"formula": "Mg2In2Ga15", "space_group": "R-3m", "property": "Bader charges", "method": {"name": "r²SCAN, with Bader's analysis of the density", "program": "our DFT code", "known_error": "In our tests on over 100 crystals, our DFT code's and VASP's mean charges of an element differed by 0.01 e in the median, and by about 0.3 e at most, in perchlorates, where our DFT code's match a calculation with all the electrons."}, "notes": ["Sites are numbered by element in the order of the structure's list, and are given only where an element's atoms differ by 0.05 e or more.", "A Bader charge is not an oxidation state: in a salt it's usually smaller, and in an alloy it also counts how the atoms share the space.", "Our own script averages the atoms' charges, and gives any maximum of the density on a bond between two like atoms of a non-metal or metalloid to those atoms.", "Electrons between the atoms, as in an electride, count as an atom's unless the density has a maximum there."], "caution": "The crystal's structure or ground state is in some doubt; see the notes after the results.", "structure": {"cell": {"a": 9.28, "c": 15.177}, "sites": [["Mg", "6c", 0, 0, 0.1089], ["In", "6c", 0, 0, 0.391], ["Ga", "9d", 0.5, 0, 0.5], ["Ga", "18f", 0.2776, 0, 0], ["Ga", "18h", 0.1738, 0.8262, 0.4456]], "relaxed_in": "r²SCAN", "starting_structure": "a calculated one from the Alexandria database"}, "values": {"mean_charges_e": {"Mg": 1.56, "In": 0.24, "Ga": -0.24}, "charges_of_unlike_sites_e": {"Ga1": -0.42, "Ga2": -0.26, "Ga3": -0.13}, "mean_basin_volumes_Å3": {"Mg": 6.8, "In": 26.0, "Ga": 20.8}}, "ground_state": {"method": "r²SCAN", "program": "our DFT code", "energy_above_hull_meV_per_atom": 118, "magnetic_order": "none"}, "notes_on_the_results": {"notes": ["The remaining notes are on the crystal's structure and ground state.", "The crystal's relaxation moved far from the starting structure."]}, "run_times": {"this_property": ["Our DFT code, r²SCAN single point with Bader charges (19 atoms, 7×7×7 k-mesh): 15 s on 16 vCPUs (AMD EPYC)."]}}